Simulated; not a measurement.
{"formula": "AgInSiSe4", "space_group": "I-4", "property": "second-order optical susceptibility", "method": {"name": "r²SCAN perturbation theory to third order, for the electrons at low frequency with the ions held, on the structure from r²SCAN+rVV10", "program": "The DFT code, with our own scripts for the figures over directions", "known_error": "In our tests on 17 crystals with gaps over 1.5 eV in r²SCAN, a main entry was typically 15% from the one measured with infrared light and at worst 3 times it, in NaNO₂, and small entries were far rougher."}, "notes": ["The response has local fields but no excitons, and keeps r²SCAN's own gap, which is about 1.8 eV on its k-mesh, though a mesh can miss the band edges.", "d is half of χ⁽²⁾, in Voigt's notation with x, y and z along a, b and c. Symmetry, and Kleinman's at low frequency, gives the entries that aren't listed, and all change sign in the inverted crystal.", "A powder's d is Kurtz and Perry's root mean square over orientations, which ignores phase matching. The largest d is a size, without its sign.", "The remaining notes are on the crystal's structure and ground state.", "r²SCAN+rVV10 puts Cu's and Ag's filled d levels too high, so such a compound's gap is typically 0.6 to 1.1 eV too narrow, and can close."], "structure": {"cell": {"a": 5.755, "c": 10.716}, "sites": [["Ag", "2a", 0, 0, 0], ["In", "2c", 0, 0.5, 0.25], ["Si", "2b", 0, 0, 0.5], ["Se", "8g", 0.1952, 0.2497, 0.6287]], "relaxed_in": "r²SCAN+rVV10", "starting_structure": "a calculated one, made by putting other elements into a structure from the Materials Project or the Crystallography Open Database and relaxing it with the learned potential PET-OMat"}, "values": {"powder_d_pm_per_V": 38.1, "largest_d_with_pump_and_harmonic_polarised_alike_pm_per_V": 52.1, "light_polarised_for_that_d": "at θ = 55° from z and φ = −28° from x", "d_pm_per_V": {"d14": 37.0, "d31": -25.8}, "refractive_indices_for_light_polarised": {"across c": 2.67, "along c": 2.651}, "miller_ratio_pm_per_V": 0.168}, "ground_state": {"method": "r²SCAN+rVV10", "program": "dft", "energy_above_hull_meV_per_atom": 0, "magnetic_order": "none"}, "notes_on_the_results": {"notes": ["Miller's ratio is the powder's d over the cube of the mean linear susceptibility. The run bounds its own numerical error at 0.04 pm/V in an entry of d."]}, "run_times": {"this_property": ["r²SCAN DFPT Raman tensors and χ⁽²⁾ with their ground state (7 atoms, 4×4×4 k-mesh, 7×7×7 k-mesh for the density and further k-points of its own for the field's response): 3.3 min on 16 vCPUs (AMD EPYC)."]}}